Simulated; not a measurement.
{"formula": "PdZn5", "space_group": "P-62m", "property": "relaxed structure and formation energy", "method": {"name": "r²SCAN", "program": "dft", "known_error": "On alloys and other crystals with few anions or none in our tests, it missed measured formation enthalpies by 0.05 eV per atom and volumes by 1.5% on average. Its competing phases and elements may have used any of our builds. Put on one zero, their energies agreed within 0.13 meV per atom in nine of ten, but about one magnetic run in fifty ended in another state."}, "notes": ["A learned potential took the relaxation's first steps, and DFT finished it. No distortion of lower symmetry was looked for, except any that an order of spins or orbitals brings, so the crystal may be unstable against one.", "The hull is built from a list of measured and predicted phases of these elements, in the same method. Most of those were relaxed by a learned potential and then loosely by DFT, which in a few left the potential's cell as it was.", "In our tests the cohesive energies of 22 transition metals missed by 0.4 eV per atom on average, and a compound carries its elements' errors in proportion.", "The states at the Fermi level are averaged over about 0.1 eV.", "A label such as Zn1 counts that element's sites, in the structure's order.", "The formation energy is relative to fcc Pd (ferromagnetic in r²SCAN, unlike the real metal; the moments lower that metal by about 10 meV per Pd atom) and hcp Zn."], "values": {"formation_energy_eV_per_atom": -0.253, "energy_above_hull_meV_per_atom": 23, "cohesive_energy_eV_per_atom": 2.16, "band_gap_eV": 0.0, "states_at_fermi_level_per_eV_per_atom": 0.25, "unenhanced_sommerfeld_coefficient_mJ_per_K2_per_mol_of_atoms": 0.59, "density_g_per_cm3": 8.62, "volume_Å3_per_atom": 13.92, "magnetic_order": "none", "dimensions_of_bonding": 3, "is_polar": false, "nearest_neighbours_Å": {"Zn–Zn": 2.66, "Pd–Zn": 2.67}, "neighbours": {"Pd": "12 Zn (6 at 2.67 and 6 at 2.74 Å) [anticuboctahedron]", "Zn1": "9 Zn (6 at 2.66 and 3 at 2.74 Å) and 3 Pd at 2.74 Å [anticuboctahedron]", "Zn2": "10 Zn (4 at 2.66, 4 at 2.73 and 2 at 2.75 Å) and 2 Pd at 2.67 Å [anticuboctahedron]"}, "lowest_mixture_of_other_formulas": [{"formula": "Pd2Zn11", "space_group": "I-43m", "share_of_atoms": 0.867, "formation_energy_eV_per_atom": -0.261, "structure_is_by_analogy": true}, {"formula": "PdZn3", "space_group": "I4/mmm", "share_of_atoms": 0.133, "formation_energy_eV_per_atom": -0.376, "structure_is_from": "the Materials Project"}], "energy_above_that_mixture_meV_per_atom": 23}, "structure": {"cell": {"a": 4.742, "c": 4.289}, "sites": [["Pd", "1a", 0, 0, 0], ["Zn", "2c", "1/3", "2/3", 0], ["Zn", "3g", 0.3347, 0, 0.5]], "relaxed_in": "r²SCAN", "before_relaxation": {"source": "a calculated one from the Alexandria database", "space_group": "P-62m", "cell": {"a": 4.797, "c": 4.371}, "sites": [["Pd", "1a", 0, 0, 0], ["Zn", "2c", "1/3", "2/3", 0], ["Zn", "3g", 0.3334, 0, 0.5]]}}, "notes_on_the_results": {"notes": ["Learned potentials relaxed some other structures of this formula and put them higher, and DFT didn't calculate them. The nearest is in space group F-43m, and is estimated to lie about 95 meV per atom higher.", "The relaxed crystal is itself among the listed phases, one from Alexandria.", "No lower state came from starting with parallel or opposed spins."]}, "run_times": {"relaxation_and_ground_state": ["The learned potential PET-MAD, first guess at the structure, which DFT may not use (6 atoms): 15 s on 4 vCPUs (Intel Xeon).", "r²SCAN single point, 9 runs: from 5 s (6 atoms, 150 k-points, spin-polarised) to 43 s (12 atoms, 256 k-points, spin-polarised, light settings) on 4 vCPUs (Intel Xeon), summing to 2.9 min.", "r²SCAN relaxation (6 atoms, 576 k-points, 5 steps): 19 s on 4 vCPUs (Intel Xeon Platinum 8488C).", "r²SCAN relaxation (6 atoms, 1,452 k-points, 5 steps): 9 s on 16 vCPUs (AMD EPYC).", "r²SCAN single point with band energies (6 atoms, 9×9×9 k-mesh, bands at 210 k-points): 20 s on 4 vCPUs (Intel Xeon Platinum 8488C).", "Together these used 18 vCPU-minutes."]}}